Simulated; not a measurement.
{"material": "amorphous Ga₀.₉Zr₀.₁O₁.₅₅ on 4H-SiC", "family": "amorphous insulators on GaN and silicon carbide", "design": {"channel": "4H-SiC", "host": "Ga", "guest": "Zr", "share": 0.1, "nitrogen": 0}, "what": "one periodic stack of amorphous Ga₀.₉Zr₀.₁O₁.₅₅ and 4H-SiC(0001), with two interfaces", "formula": "Ga40Zr4C120H24O80Si120", "method": "Quenched from the melt with the learned potential PET-MAD, and partly relaxed in r²SCAN with the channel's inner planes held. The barriers use this stack's line-up, HSE06 edges for the channel, and dielectric-dependent PBE0 edges for the vibrating glass. The channel is two mirrored halves, whose backs are capped with hydrogen and face each other across a gap.", "check_against_measurements": {"summary": "Barriers for holes were compared with 18 photoemission values from three groups, mostly of simple oxides on GaN. A change of insulator within one group's values was 0.63 eV off, against 1.03 eV for predicting no change, but among the metal oxides alone it was hardly better than predicting no change. Barriers for electrons failed the same check (1.6 eV off, no better than no change), and oxynitrides, the interface's own dipole and the other properties are unchecked.", "properties": {"barrier for holes": {"bar": "missed, with an error in a change of 0.63 eV, where 0.5 was allowed and predicting no change gives 1.03", "least_change_taken_as_resolved": "0.65 eV"}}, "failed": {"barrier for electrons": "an error in a change of 1.63 eV, against a bar of 0.50 and 1.60 for predicting no change"}}, "known_limit": "Against 12 measured cases on GaN and SiC, ten of this method's conduction edges were within about 0.8 eV, as often high as low. MgO's was about 3 eV too low, and that of an oxide of Al and Ti 1.5 eV too high. So a change in the barrier for electrons between insulators was no better than predicting none.", "caveats": ["By our own rule, a cell is partly crystallised if its cations' strongest Bragg peak is over half a perfect crystal's. Glassy ones have 0.15 to 0.4 of it, and some lie between.", "The hybrid's gaps of these glasses can miss those of real films by about 2 eV either way. Silica's is 9.9 eV against a measured 8.9 (Afanas'ev and Stesmans, 2000), and MgO's barriers on GaN are 2.3 eV for holes and 0.1 for electrons, against a measured 1.2 and 2.8 (Supardan and colleagues, 2019)."], "quench_ps": 13.8, "partly_crystallised": false, "strongest_bragg_peak_of_the_cations": 0.274, "barriers_ev": {"electrons": -0.81, "holes": 2.602}, "r2scan_gap_at_one_k_point_ev": 2.011, "largest_force_left_ev_angstrom": 0.072, "structure_from_learned_potential": {"lattice_angstrom": [[9.228, 5.328, 0.0], [-9.228, 5.328, 0.0], [0.0, 0.0, 45.375]], "sites_fractional": [["Si", 0.9945, 0.4996, 0.6031], ["Si", 0.1642, 0.8347, 0.601], ["Si", 0.0014, 0.002, 0.6048], ["Si", 0.1654, 0.3381, 0.6039], ["Si", 0.329, 0.6709, 0.6044], ["Si", 0.3384, 0.1736, 0.6058], ["Si", 0.5002, 0.5038, 0.604], ["Si", 0.6662, 0.8336, 0.6051], ["Si", 0.4964, 0.0018, 0.6059], ["Si", 0.6672, 0.3353, 0.605], ["Si", 0.8343, 0.6713, 0.6018], ["Si", 0.8348, 0.1641, 0.6058], ["C", 0.1629, 0.6656, 0.5891], ["C", 0.3332, 0.0044, 0.5902], ["C", 0.1687, 0.1707, 0.5915], ["C", 0.3335, 0.5045, 0.5906], ["C", 0.499, 0.8355, 0.5914], ["C", 0.5023, 0.3376, 0.5905], ["C", 0.665, 0.668, 0.5898], ["C", 0.8334, 0.9991, 0.5906], ["C", 0.6669, 0.1671, 0.592], ["C", 0.8309, 0.501, 0.5898], ["C", 0.9997, 0.8374, 0.5887], ["C", 0.9977, 0.3338, 0.5903], ["Si", 0.1661, 0.666, 0.548], ["Si", 0.3339, 0.0016, 0.5487], ["Si", 0.1671, 0.1672, 0.5492], ["Si", 0.3335, 0.501, 0.5487], ["Si", 0.5, 0.8339, 0.5493], ["Si", 0.5004, 0.3339, 0.5489], ["Si", 0.6659, 0.6668, 0.5484], ["Si", 0.8332, 0.9997, 0.549], ["Si", 0.6666, 0.1664, 0.5495], ["Si", 0.8326, 0.4996, 0.5483], ["Si", 0.9998, 0.8345, 0.5478], ["Si", 0.9993, 0.333, 0.5487], ["C", 0.1667, 0.5, 0.5347], ["C", 0.3333, 0.8333, 0.5347], ["C", 0.1667, 1.0, 0.5347], ["C", 0.3333, 0.3333, 0.5347], ["C", 0.5, 0.6667, 0.5347], ["C", 0.5, 0.1667, 0.5347], ["C", 0.6667, 0.5, 0.5347], ["C", 0.8333, 0.8333, 0.5347], ["C", 0.6667, 1.0, 0.5347], ["C", 0.8333, 0.3333, 0.5347], ["C", 0.0, 0.6667, 0.5347], ["C", 0.0, 0.1667, 0.5347], ["Si", 0.1667, 0.5, 0.493], ["Si", 0.3333, 0.8333, 0.493], ["Si", 0.1667, 1.0, 0.493], ["Si", 0.3333, 0.3333, 0.493], ["Si", 0.5, 0.6667, 0.493], ["Si", 0.5, 0.1667, 0.493], ["Si", 0.6667, 0.5, 0.493], ["Si", 0.8333, 0.8333, 0.493], ["Si", 0.6667, 1.0, 0.493], ["Si", 0.8333, 0.3333, 0.493], ["Si", 0.0, 0.6667, 0.493], ["Si", 0.0, 0.1667, 0.493], ["C", 0.1667, 0.6667, 0.4791], ["C", 0.3333, 0.0, 0.4791], ["C", 0.1667, 0.1667, 0.4791], ["C", 0.3333, 0.5, 0.4791], ["C", 0.5, 0.8333, 0.4791], ["C", 0.5, 0.3333, 0.4791], ["C", 0.6667, 0.6667, 0.4791], ["C", 0.8333, 0.0, 0.4791], ["C", 0.6667, 0.1667, 0.4791], ["C", 0.8333, 0.5, 0.4791], ["C", 0.0, 0.8333, 0.4791], ["C", 0.0, 0.3333, 0.4791], ["Si", 0.1667, 0.6667, 0.4375], ["Si", 0.3333, 0.0, 0.4375], ["Si", 0.1667, 0.1667, 0.4375], ["Si", 0.3333, 0.5, 0.4375], ["Si", 0.5, 0.8333, 0.4375], ["Si", 0.5, 0.3333, 0.4375], ["Si", 0.6667, 0.6667, 0.4375], ["Si", 0.8333, 0.0, 0.4375], ["Si", 0.6667, 0.1667, 0.4375], ["Si", 0.8333, 0.5, 0.4375], ["Si", 0.0, 0.8333, 0.4375], ["Si", 0.0, 0.3333, 0.4375], ["C", 1.0, 0.5, 0.4237], ["C", 0.1667, 0.8333, 0.4237], ["C", 0.0, 0.0, 0.4237], ["C", 0.1667, 0.3333, 0.4237], ["C", 0.3333, 0.6667, 0.4237], ["C", 0.3333, 0.1667, 0.4237], ["C", 0.5, 0.5, 0.4237], ["C", 0.6667, 0.8333, 0.4237], ["C", 0.5, 1.0, 0.4237], ["C", 0.6667, 0.3333, 0.4237], ["C", 0.8333, 0.6667, 0.4237], ["C", 0.8333, 0.1667, 0.4237], ["Si", 1.0, 0.5, 0.382], ["Si", 0.1667, 0.8333, 0.382], ["Si", 0.0, 0.0, 0.382], ["Si", 0.1667, 0.3333, 0.382], ["Si", 0.3333, 0.6667, 0.382], ["Si", 0.3333, 0.1667, 0.382], ["Si", 0.5, 0.5, 0.382], ["Si", 0.6667, 0.8333, 0.382], ["Si", 0.5, 1.0, 0.382], ["Si", 0.6667, 0.3333, 0.382], ["Si", 0.8333, 0.6667, 0.382], ["Si", 0.8333, 0.1667, 0.382], ["C", 0.1667, 0.6667, 0.3681], ["C", 0.3333, 0.0, 0.3681], ["C", 0.1667, 0.1667, 0.3681], ["C", 0.3333, 0.5, 0.3681], ["C", 0.5, 0.8333, 0.3681], ["C", 0.5, 0.3333, 0.3681], ["C", 0.6667, 0.6667, 0.3681], ["C", 0.8333, 0.0, 0.3681], ["C", 0.6667, 0.1667, 0.3681], ["C", 0.8333, 0.5, 0.3681], ["C", 0.0, 0.8333, 0.3681], ["C", 0.0, 0.3333, 0.3681], ["H", 0.1667, 0.6667, 0.3445], ["H", 0.3333, 0.0, 0.3445], ["H", 0.1667, 0.1667, 0.3445], ["H", 0.3333, 0.5, 0.3445], ["H", 0.5, 0.8333, 0.3445], ["H", 0.5, 0.3333, 0.3445], ["H", 0.6667, 0.6667, 0.3445], ["H", 0.8333, 0.0, 0.3445], ["H", 0.6667, 0.1667, 0.3445], ["H", 0.8333, 0.5, 0.3445], ["H", 0.0, 0.8333, 0.3445], ["H", 0.0, 0.3333, 0.3445], ["Si", 0.9988, 0.5013, 0.9999], ["Si", 0.1687, 0.8375, 0.0006], ["Si", 0.9984, 0.0023, 0.9979], ["Si", 0.1664, 0.3366, 0.9996], ["Si", 0.332, 0.6668, 0.0001], ["Si", 0.3339, 0.1697, 0.9995], ["Si", 0.4988, 0.5015, 0.001], ["Si", 0.6704, 0.8353, 0.9989], ["Si", 0.5009, 0.0054, 0.9986], ["Si", 0.6694, 0.3386, 0.0006], ["Si", 0.8341, 0.6694, 0.0013], ["Si", 0.8341, 0.1698, 0.0001], ["C", 0.1658, 0.6673, 0.0139], ["C", 0.335, 0.0035, 0.0141], ["C", 0.166, 0.1689, 0.0126], ["C", 0.3324, 0.501, 0.0143], ["C", 0.5014, 0.8361, 0.0119], ["C", 0.5013, 0.3362, 0.0141], ["C", 0.6662, 0.6688, 0.0141], ["C", 0.8328, 0.0023, 0.0135], ["C", 0.6678, 0.1701, 0.0136], ["C", 0.8352, 0.5028, 0.0144], ["C", 0.001, 0.8375, 0.0135], ["C", 0.0001, 0.3358, 0.0137], ["Si", 0.1663, 0.6665, 0.0554], ["Si", 0.3338, 0.0008, 0.0553], ["Si", 0.1663, 0.1668, 0.0548], ["Si", 0.3329, 0.4999, 0.0556], ["Si", 0.5005, 0.8342, 0.0547], ["Si", 0.5001, 0.3336, 0.0555], ["Si", 0.6665, 0.6673, 0.0556], ["Si", 0.8331, 0.0002, 0.0551], ["Si", 0.6666, 0.1669, 0.0553], ["Si", 0.8338, 0.5003, 0.0558], ["Si", 0.0004, 0.8347, 0.0552], ["Si", 0.0, 0.3337, 0.0554], ["C", 0.1667, 0.5, 0.0692], ["C", 0.3333, 0.8333, 0.0692], ["C", 0.1667, 1.0, 0.0692], ["C", 0.3333, 0.3333, 0.0692], ["C", 0.5, 0.6667, 0.0692], ["C", 0.5, 0.1667, 0.0692], ["C", 0.6667, 0.5, 0.0692], ["C", 0.8333, 0.8333, 0.0692], ["C", 0.6667, 1.0, 0.0692], ["C", 0.8333, 0.3333, 0.0692], ["C", 0.0, 0.6667, 0.0692], ["C", 0.0, 0.1667, 0.0692], ["Si", 0.1667, 0.5, 0.111], ["Si", 0.3333, 0.8333, 0.111], ["Si", 0.1667, 1.0, 0.111], ["Si", 0.3333, 0.3333, 0.111], ["Si", 0.5, 0.6667, 0.111], ["Si", 0.5, 0.1667, 0.111], ["Si", 0.6667, 0.5, 0.111], ["Si", 0.8333, 0.8333, 0.111], ["Si", 0.6667, 1.0, 0.111], ["Si", 0.8333, 0.3333, 0.111], ["Si", 0.0, 0.6667, 0.111], ["Si", 0.0, 0.1667, 0.111], ["C", 0.1667, 0.6667, 0.1249], ["C", 0.3333, 0.0, 0.1249], ["C", 0.1667, 0.1667, 0.1249], ["C", 0.3333, 0.5, 0.1249], ["C", 0.5, 0.8333, 0.1249], ["C", 0.5, 0.3333, 0.1249], ["C", 0.6667, 0.6667, 0.1249], ["C", 0.8333, 0.0, 0.1249], ["C", 0.6667, 0.1667, 0.1249], ["C", 0.8333, 0.5, 0.1249], ["C", 0.0, 0.8333, 0.1249], ["C", 0.0, 0.3333, 0.1249], ["Si", 0.1667, 0.6667, 0.1665], ["Si", 0.3333, 0.0, 0.1665], ["Si", 0.1667, 0.1667, 0.1665], ["Si", 0.3333, 0.5, 0.1665], ["Si", 0.5, 0.8333, 0.1665], ["Si", 0.5, 0.3333, 0.1665], ["Si", 0.6667, 0.6667, 0.1665], ["Si", 0.8333, 0.0, 0.1665], ["Si", 0.6667, 0.1667, 0.1665], ["Si", 0.8333, 0.5, 0.1665], ["Si", 0.0, 0.8333, 0.1665], ["Si", 0.0, 0.3333, 0.1665], ["C", 1.0, 0.5, 0.1802], ["C", 0.1667, 0.8333, 0.1802], ["C", 0.0, 0.0, 0.1802], ["C", 0.1667, 0.3333, 0.1802], ["C", 0.3333, 0.6667, 0.1802], ["C", 0.3333, 0.1667, 0.1802], ["C", 0.5, 0.5, 0.1802], ["C", 0.6667, 0.8333, 0.1802], ["C", 0.5, 1.0, 0.1802], ["C", 0.6667, 0.3333, 0.1802], ["C", 0.8333, 0.6667, 0.1802], ["C", 0.8333, 0.1667, 0.1802], ["Si", 1.0, 0.5, 0.222], ["Si", 0.1667, 0.8333, 0.222], ["Si", 0.0, 0.0, 0.222], ["Si", 0.1667, 0.3333, 0.222], ["Si", 0.3333, 0.6667, 0.222], ["Si", 0.3333, 0.1667, 0.222], ["Si", 0.5, 0.5, 0.222], ["Si", 0.6667, 0.8333, 0.222], ["Si", 0.5, 1.0, 0.222], ["Si", 0.6667, 0.3333, 0.222], ["Si", 0.8333, 0.6667, 0.222], ["Si", 0.8333, 0.1667, 0.222], ["C", 0.1667, 0.6667, 0.2359], ["C", 0.3333, 0.0, 0.2359], ["C", 0.1667, 0.1667, 0.2359], ["C", 0.3333, 0.5, 0.2359], ["C", 0.5, 0.8333, 0.2359], ["C", 0.5, 0.3333, 0.2359], ["C", 0.6667, 0.6667, 0.2359], ["C", 0.8333, 0.0, 0.2359], ["C", 0.6667, 0.1667, 0.2359], ["C", 0.8333, 0.5, 0.2359], ["C", 0.0, 0.8333, 0.2359], ["C", 0.0, 0.3333, 0.2359], ["H", 0.1667, 0.6667, 0.2594], ["H", 0.3333, 0.0, 0.2594], ["H", 0.1667, 0.1667, 0.2594], ["H", 0.3333, 0.5, 0.2594], ["H", 0.5, 0.8333, 0.2594], ["H", 0.5, 0.3333, 0.2594], ["H", 0.6667, 0.6667, 0.2594], ["H", 0.8333, 0.0, 0.2594], ["H", 0.6667, 0.1667, 0.2594], ["H", 0.8333, 0.5, 0.2594], ["H", 0.0, 0.8333, 0.2594], ["H", 0.0, 0.3333, 0.2594], ["O", 0.1536, 0.8248, 0.6367], ["Ga", 0.4908, 0.0828, 0.7714], ["O", 0.3033, 0.3801, 0.9052], ["O", 0.2096, 0.1144, 0.7409], ["O", 0.8463, 0.1756, 0.9634], ["Zr", 0.5188, 0.8067, 0.8901], ["Ga", 0.1914, 0.2534, 0.7195], ["O", 0.5092, 0.231, 0.9085], ["O", 0.1059, 0.6028, 0.7521], ["O", 0.986, 0.0027, 0.9625], ["Ga", 0.3338, 0.4986, 0.9401], ["Ga", 0.3817, 0.529, 0.7667], ["Zr", 0.2085, 0.7225, 0.9345], ["O", 0.5779, 0.4263, 0.8672], ["O", 0.8332, 0.4776, 0.8564], ["Ga", 0.9974, 0.6143, 0.7188], ["Ga", 0.5697, 0.0134, 0.7109], ["O", 0.4764, 0.9978, 0.6415], ["Ga", 0.6757, 0.321, 0.8822], ["O", 0.3161, 0.9363, 0.7537], ["Ga", 0.8269, 0.5175, 0.9395], ["O", 0.2524, 0.5042, 0.6885], ["O", 0.971, 0.1807, 0.9148], ["O", 0.3069, 0.6777, 0.6405], ["O", 0.5288, 0.487, 0.7579], ["O", 0.9786, 0.4931, 0.6399], ["O", 0.1692, 0.3589, 0.6398], ["O", 0.8288, 0.1903, 0.8557], ["O", 0.8312, 0.5776, 0.7465], ["O", 0.923, 0.4244, 0.6974], ["Ga", 0.8869, 0.0865, 0.8799], ["O", 0.9861, 0.4932, 0.9627], ["O", 0.3582, 0.2018, 0.6414], ["O", 0.0172, 0.6721, 0.9153], ["O", 0.1664, 0.3553, 0.9632], ["O", 0.0983, 0.5342, 0.861], ["O", 0.7103, 0.559, 0.9162], ["Ga", 0.4147, 0.3165, 0.8894], ["O", 0.6394, 0.1474, 0.7997], ["Ga", 0.971, 0.5458, 0.8858], ["Ga", 0.2808, 0.7537, 0.7661], ["O", 0.3781, 0.1396, 0.7954], ["O", 0.7453, 0.7798, 0.7606], ["O", 0.0261, 0.1937, 0.6971], ["Ga", 0.1904, 0.0671, 0.7807], ["O", 0.5069, 0.0233, 0.9628], ["Ga", 0.9794, 0.3659, 0.8395], ["O", 0.9437, 0.3916, 0.8014], ["O", 0.1374, 0.6936, 0.6857], ["O", 0.5302, 0.6899, 0.7957], ["Ga", 0.463, 0.2305, 0.6763], ["Ga", 0.3265, 0.4096, 0.6635], ["O", 0.8551, 0.8747, 0.6856], ["Ga", 0.4863, 0.2554, 0.8279], ["Ga", 0.3985, 0.6691, 0.7064], ["Ga", 0.0015, 0.3393, 0.9385], ["O", 0.32, 0.6544, 0.9639], ["O", 0.7721, 0.9878, 0.8043], ["Ga", 0.9152, 0.7842, 0.7516], ["O", 0.7868, 0.7196, 0.8209], ["Ga", 0.2586, 0.9921, 0.7203], ["O", 0.5583, 0.8872, 0.8484], ["O", 0.4999, 0.5138, 0.6413], ["Ga", 0.3941, 0.6962, 0.8228], ["Ga", 0.8056, 0.4515, 0.669], ["O", 0.9174, 0.2825, 0.7516], ["Ga", 0.9069, 0.932, 0.8137], ["Ga", 0.6576, 0.0702, 0.8342], ["Ga", 0.6407, 0.4337, 0.734], ["Ga", 0.9007, 0.2522, 0.7118], ["Ga", 0.8454, 0.0173, 0.9414], ["O", 0.9691, 0.0072, 0.8547], ["O", 0.6732, 0.3438, 0.964], ["O", 0.6902, 0.8343, 0.9622], ["Zr", 0.0205, 0.8326, 0.6704], ["O", 0.0201, 0.8841, 0.785], ["O", 0.3254, 0.2124, 0.8541], ["O", 0.6265, 0.4013, 0.6931], ["O", 0.2529, 0.5205, 0.7972], ["Zr", 0.686, 0.6813, 0.6697], ["O", 0.8207, 0.6572, 0.9657], ["Ga", 0.5032, 0.1812, 0.9469], ["O", 0.1639, 0.5073, 0.9175], ["O", 0.6337, 0.2743, 0.7535], ["O", 0.7504, 0.0867, 0.6964], ["O", 0.3396, 0.3, 0.693], ["O", 0.8496, 0.1568, 0.6411], ["O", 0.4301, 0.8446, 0.6935], ["O", 0.1782, 0.8346, 0.9651], ["O", 0.2327, 0.976, 0.6807], ["O", 0.8376, 0.3809, 0.9101], ["O", 0.5781, 0.1828, 0.8524], ["O", 0.3578, 0.8218, 0.8022], ["Ga", 0.146, 0.1703, 0.8427], ["O", 0.6693, 0.8223, 0.6411], ["Ga", 0.0888, 0.4326, 0.771], ["O", 0.4921, 0.5104, 0.9646], ["Ga", 0.6555, 0.6118, 0.7883], ["O", 0.3471, 0.1792, 0.964], ["O", 0.4685, 0.1136, 0.707], ["O", 0.1155, 0.3148, 0.8549], ["O", 0.2115, 0.3816, 0.7485], ["O", 0.6696, 0.3385, 0.6414], ["Ga", 0.2271, 0.4734, 0.8793], ["Ga", 0.3171, 0.8599, 0.6627], ["Ga", 0.7831, 0.2877, 0.7768], ["O", 0.3974, 0.6908, 0.7464], ["O", 0.6181, 0.4398, 0.8103], ["O", 0.8625, 0.6319, 0.6873], ["O", 0.499, 0.6542, 0.9189], ["O", 0.0945, 0.1323, 0.8043], ["O", 0.3891, 0.6248, 0.8609], ["Ga", 0.6531, 0.6541, 0.9409], ["O", 0.8407, 0.6816, 0.6376], ["O", 0.5448, 0.6342, 0.6998], ["Ga", 0.1379, 0.544, 0.6637], ["O", 0.3666, 0.8367, 0.9067], ["Ga", 0.7238, 0.5541, 0.8426], ["Ga", 0.6488, 0.8769, 0.7744], ["Ga", 0.882, 0.0484, 0.6684], ["O", 0.0507, 0.8251, 0.7224], ["O", 0.0047, 0.996, 0.6412], ["O", 0.7374, 0.9428, 0.9041], ["O", 0.5919, 0.9868, 0.7517]]}, "structure_after_r2scan": {"lattice_angstrom": [[9.228, 5.328, 0.0], [-9.228, 5.328, 0.0], [0.0, 0.0, 45.375]], "sites_fractional": [["Si", 0.9948, 0.4969, 0.603], ["Si", 0.164, 0.8315, 0.6011], ["Si", 0.0019, 0.9989, 0.6045], ["Si", 0.1647, 0.3352, 0.6033], ["Si", 0.3294, 0.6677, 0.6039], ["Si", 0.3376, 0.1716, 0.6057], ["Si", 0.5004, 0.5012, 0.6038], ["Si", 0.6668, 0.832, 0.605], ["Si", 0.4959, 0.9996, 0.6062], ["Si", 0.6679, 0.3331, 0.6045], ["Si", 0.8352, 0.6693, 0.6015], ["Si", 0.8355, 0.1618, 0.6058], ["C", 0.1634, 0.6635, 0.589], ["C", 0.3329, 0.0025, 0.5906], ["C", 0.1684, 0.1684, 0.5914], ["C", 0.3336, 0.5018, 0.5904], ["C", 0.4994, 0.834, 0.5917], ["C", 0.502, 0.3351, 0.5905], ["C", 0.6654, 0.6662, 0.5899], ["C", 0.8337, 0.9971, 0.5906], ["C", 0.6669, 0.1645, 0.5921], ["C", 0.8317, 0.4996, 0.5897], ["C", 0.0005, 0.8351, 0.5886], ["C", 0.9975, 0.3315, 0.5901], ["Si", 0.1659, 0.6655, 0.548], ["Si", 0.3337, 0.0013, 0.5488], ["Si", 0.167, 0.1667, 0.549], ["Si", 0.3336, 0.5006, 0.5486], ["Si", 0.5001, 0.8338, 0.5492], ["Si", 0.5004, 0.3335, 0.5488], ["Si", 0.666, 0.6665, 0.5484], ["Si", 0.8333, 0.9993, 0.549], ["Si", 0.6666, 0.1657, 0.5495], ["Si", 0.8328, 0.4995, 0.5482], ["Si", 0.0, 0.8341, 0.5478], ["Si", 0.9992, 0.3326, 0.5486], ["C", 0.1667, 0.5, 0.5347], ["C", 0.3333, 0.8333, 0.5347], ["C", 0.1667, 1.0, 0.5347], ["C", 0.3333, 0.3333, 0.5347], ["C", 0.5, 0.6667, 0.5347], ["C", 0.5, 0.1667, 0.5347], ["C", 0.6667, 0.5, 0.5347], ["C", 0.8333, 0.8333, 0.5347], ["C", 0.6667, 1.0, 0.5347], ["C", 0.8333, 0.3333, 0.5347], ["C", 0.0, 0.6667, 0.5347], ["C", 0.0, 0.1667, 0.5347], ["Si", 0.1667, 0.5, 0.493], ["Si", 0.3333, 0.8333, 0.493], ["Si", 0.1667, 1.0, 0.493], ["Si", 0.3333, 0.3333, 0.493], ["Si", 0.5, 0.6667, 0.493], ["Si", 0.5, 0.1667, 0.493], ["Si", 0.6667, 0.5, 0.493], ["Si", 0.8333, 0.8333, 0.493], ["Si", 0.6667, 1.0, 0.493], ["Si", 0.8333, 0.3333, 0.493], ["Si", 0.0, 0.6667, 0.493], ["Si", 0.0, 0.1667, 0.493], ["C", 0.1667, 0.6667, 0.4791], ["C", 0.3333, 0.0, 0.4791], ["C", 0.1667, 0.1667, 0.4791], ["C", 0.3333, 0.5, 0.4791], ["C", 0.5, 0.8333, 0.4791], ["C", 0.5, 0.3333, 0.4791], ["C", 0.6667, 0.6667, 0.4791], ["C", 0.8333, 0.0, 0.4791], ["C", 0.6667, 0.1667, 0.4791], ["C", 0.8333, 0.5, 0.4791], ["C", 0.0, 0.8333, 0.4791], ["C", 0.0, 0.3333, 0.4791], ["Si", 0.1667, 0.6667, 0.4375], ["Si", 0.3333, 0.0, 0.4375], ["Si", 0.1667, 0.1667, 0.4375], ["Si", 0.3333, 0.5, 0.4375], ["Si", 0.5, 0.8333, 0.4375], ["Si", 0.5, 0.3333, 0.4375], ["Si", 0.6667, 0.6667, 0.4375], ["Si", 0.8333, 0.0, 0.4375], ["Si", 0.6667, 0.1667, 0.4375], ["Si", 0.8333, 0.5, 0.4375], ["Si", 0.0, 0.8333, 0.4375], ["Si", 0.0, 0.3333, 0.4375], ["C", 1.0, 0.5, 0.4237], ["C", 0.1667, 0.8333, 0.4237], ["C", 0.0, 0.0, 0.4237], ["C", 0.1667, 0.3333, 0.4237], ["C", 0.3333, 0.6667, 0.4237], ["C", 0.3333, 0.1667, 0.4237], ["C", 0.5, 0.5, 0.4237], ["C", 0.6667, 0.8333, 0.4237], ["C", 0.5, 1.0, 0.4237], ["C", 0.6667, 0.3333, 0.4237], ["C", 0.8333, 0.6667, 0.4237], ["C", 0.8333, 0.1667, 0.4237], ["Si", 1.0, 0.5, 0.382], ["Si", 0.1667, 0.8333, 0.382], ["Si", 0.0, 0.0, 0.382], ["Si", 0.1667, 0.3333, 0.382], ["Si", 0.3333, 0.6667, 0.382], ["Si", 0.3333, 0.1667, 0.382], ["Si", 0.5, 0.5, 0.382], ["Si", 0.6667, 0.8333, 0.382], ["Si", 0.5, 1.0, 0.382], ["Si", 0.6667, 0.3333, 0.382], ["Si", 0.8333, 0.6667, 0.382], ["Si", 0.8333, 0.1667, 0.382], ["C", 0.1667, 0.6667, 0.3681], ["C", 0.3333, 0.0, 0.3681], ["C", 0.1667, 0.1667, 0.3681], ["C", 0.3333, 0.5, 0.3681], ["C", 0.5, 0.8333, 0.3681], ["C", 0.5, 0.3333, 0.3681], ["C", 0.6667, 0.6667, 0.3681], ["C", 0.8333, 0.0, 0.3681], ["C", 0.6667, 0.1667, 0.3681], ["C", 0.8333, 0.5, 0.3681], ["C", 0.0, 0.8333, 0.3681], ["C", 0.0, 0.3333, 0.3681], ["H", 0.1667, 0.6667, 0.3445], ["H", 0.3333, 0.0, 0.3445], ["H", 0.1667, 0.1667, 0.3445], ["H", 0.3333, 0.5, 0.3445], ["H", 0.5, 0.8333, 0.3445], ["H", 0.5, 0.3333, 0.3445], ["H", 0.6667, 0.6667, 0.3445], ["H", 0.8333, 0.0, 0.3445], ["H", 0.6667, 0.1667, 0.3445], ["H", 0.8333, 0.5, 0.3445], ["H", 0.0, 0.8333, 0.3445], ["H", 0.0, 0.3333, 0.3445], ["Si", 0.9985, 0.4982, 0.0], ["Si", 0.1682, 0.8342, 0.0004], ["Si", 0.9981, 0.9988, 0.9982], ["Si", 0.1657, 0.3329, 0.9999], ["Si", 0.3315, 0.6635, 0.0002], ["Si", 0.3334, 0.1667, 0.9995], ["Si", 0.4982, 0.4982, 0.0014], ["Si", 0.6692, 0.8316, 0.9991], ["Si", 0.5004, 0.0015, 0.9989], ["Si", 0.6689, 0.3356, 0.0009], ["Si", 0.8334, 0.6662, 0.0011], ["Si", 0.8333, 0.1664, 0.0002], ["C", 0.1657, 0.6648, 0.0137], ["C", 0.3341, 0.0004, 0.0139], ["C", 0.1656, 0.1659, 0.0126], ["C", 0.3319, 0.4982, 0.0143], ["C", 0.5007, 0.8327, 0.0119], ["C", 0.5007, 0.3333, 0.0141], ["C", 0.6659, 0.6658, 0.0141], ["C", 0.8322, 0.9993, 0.0135], ["C", 0.6675, 0.1672, 0.0136], ["C", 0.835, 0.5004, 0.0143], ["C", 0.0006, 0.8342, 0.0133], ["C", 0.9996, 0.3329, 0.0136], ["Si", 0.1662, 0.666, 0.0554], ["Si", 0.3335, 0.0002, 0.0553], ["Si", 0.1663, 0.1662, 0.0548], ["Si", 0.3328, 0.4994, 0.0557], ["Si", 0.5003, 0.8335, 0.0547], ["Si", 0.5, 0.3331, 0.0556], ["Si", 0.6665, 0.6668, 0.0556], ["Si", 0.8329, 0.9997, 0.0552], ["Si", 0.6666, 0.1665, 0.0553], ["Si", 0.8338, 0.4999, 0.0557], ["Si", 0.0003, 0.834, 0.0551], ["Si", 0.9999, 0.3332, 0.0554], ["C", 0.1667, 0.5, 0.0692], ["C", 0.3333, 0.8333, 0.0692], ["C", 0.1667, 1.0, 0.0692], ["C", 0.3333, 0.3333, 0.0692], ["C", 0.5, 0.6667, 0.0692], ["C", 0.5, 0.1667, 0.0692], ["C", 0.6667, 0.5, 0.0692], ["C", 0.8333, 0.8333, 0.0692], ["C", 0.6667, 1.0, 0.0692], ["C", 0.8333, 0.3333, 0.0692], ["C", 0.0, 0.6667, 0.0692], ["C", 0.0, 0.1667, 0.0692], ["Si", 0.1667, 0.5, 0.111], ["Si", 0.3333, 0.8333, 0.111], ["Si", 0.1667, 1.0, 0.111], ["Si", 0.3333, 0.3333, 0.111], ["Si", 0.5, 0.6667, 0.111], ["Si", 0.5, 0.1667, 0.111], ["Si", 0.6667, 0.5, 0.111], ["Si", 0.8333, 0.8333, 0.111], ["Si", 0.6667, 1.0, 0.111], ["Si", 0.8333, 0.3333, 0.111], ["Si", 0.0, 0.6667, 0.111], ["Si", 0.0, 0.1667, 0.111], ["C", 0.1667, 0.6667, 0.1249], ["C", 0.3333, 0.0, 0.1249], ["C", 0.1667, 0.1667, 0.1249], ["C", 0.3333, 0.5, 0.1249], ["C", 0.5, 0.8333, 0.1249], ["C", 0.5, 0.3333, 0.1249], ["C", 0.6667, 0.6667, 0.1249], ["C", 0.8333, 0.0, 0.1249], ["C", 0.6667, 0.1667, 0.1249], ["C", 0.8333, 0.5, 0.1249], ["C", 0.0, 0.8333, 0.1249], ["C", 0.0, 0.3333, 0.1249], ["Si", 0.1667, 0.6667, 0.1665], ["Si", 0.3333, 0.0, 0.1665], ["Si", 0.1667, 0.1667, 0.1665], ["Si", 0.3333, 0.5, 0.1665], ["Si", 0.5, 0.8333, 0.1665], ["Si", 0.5, 0.3333, 0.1665], ["Si", 0.6667, 0.6667, 0.1665], ["Si", 0.8333, 0.0, 0.1665], ["Si", 0.6667, 0.1667, 0.1665], ["Si", 0.8333, 0.5, 0.1665], ["Si", 0.0, 0.8333, 0.1665], ["Si", 0.0, 0.3333, 0.1665], ["C", 1.0, 0.5, 0.1802], ["C", 0.1667, 0.8333, 0.1802], ["C", 0.0, 0.0, 0.1802], ["C", 0.1667, 0.3333, 0.1802], ["C", 0.3333, 0.6667, 0.1802], ["C", 0.3333, 0.1667, 0.1802], ["C", 0.5, 0.5, 0.1802], ["C", 0.6667, 0.8333, 0.1802], ["C", 0.5, 1.0, 0.1802], ["C", 0.6667, 0.3333, 0.1802], ["C", 0.8333, 0.6667, 0.1802], ["C", 0.8333, 0.1667, 0.1802], ["Si", 1.0, 0.5, 0.222], ["Si", 0.1667, 0.8333, 0.222], ["Si", 0.0, 0.0, 0.222], ["Si", 0.1667, 0.3333, 0.222], ["Si", 0.3333, 0.6667, 0.222], ["Si", 0.3333, 0.1667, 0.222], ["Si", 0.5, 0.5, 0.222], ["Si", 0.6667, 0.8333, 0.222], ["Si", 0.5, 1.0, 0.222], ["Si", 0.6667, 0.3333, 0.222], ["Si", 0.8333, 0.6667, 0.222], ["Si", 0.8333, 0.1667, 0.222], ["C", 0.1667, 0.6667, 0.2359], ["C", 0.3333, 0.0, 0.2359], ["C", 0.1667, 0.1667, 0.2359], ["C", 0.3333, 0.5, 0.2359], ["C", 0.5, 0.8333, 0.2359], ["C", 0.5, 0.3333, 0.2359], ["C", 0.6667, 0.6667, 0.2359], ["C", 0.8333, 0.0, 0.2359], ["C", 0.6667, 0.1667, 0.2359], ["C", 0.8333, 0.5, 0.2359], ["C", 0.0, 0.8333, 0.2359], ["C", 0.0, 0.3333, 0.2359], ["H", 0.1667, 0.6667, 0.2594], ["H", 0.3333, 0.0, 0.2594], ["H", 0.1667, 0.1667, 0.2594], ["H", 0.3333, 0.5, 0.2594], ["H", 0.5, 0.8333, 0.2594], ["H", 0.5, 0.3333, 0.2594], ["H", 0.6667, 0.6667, 0.2594], ["H", 0.8333, 0.0, 0.2594], ["H", 0.6667, 0.1667, 0.2594], ["H", 0.8333, 0.5, 0.2594], ["H", 0.0, 0.8333, 0.2594], ["H", 0.0, 0.3333, 0.2594], ["O", 0.1535, 0.8175, 0.6368], ["Ga", 0.4922, 0.0587, 0.7722], ["O", 0.3039, 0.3663, 0.9058], ["O", 0.2069, 0.0917, 0.7416], ["O", 0.8454, 0.1694, 0.9633], ["Zr", 0.5158, 0.7927, 0.8903], ["Ga", 0.19, 0.2312, 0.7199], ["O", 0.5087, 0.2145, 0.9091], ["O", 0.1067, 0.5834, 0.7517], ["O", 0.9852, 0.9962, 0.9626], ["Ga", 0.332, 0.4884, 0.9405], ["Ga", 0.3825, 0.5082, 0.7663], ["Zr", 0.2054, 0.7127, 0.9349], ["O", 0.573, 0.4082, 0.8679], ["O", 0.8303, 0.4615, 0.8576], ["Ga", 0.0003, 0.5949, 0.7177], ["Ga", 0.5695, 0.9912, 0.7109], ["O", 0.4718, 0.9936, 0.642], ["Ga", 0.6754, 0.3073, 0.8833], ["O", 0.3144, 0.915, 0.7546], ["Ga", 0.8284, 0.511, 0.9396], ["O", 0.2579, 0.4855, 0.6874], ["O", 0.9694, 0.1683, 0.9149], ["O", 0.3074, 0.6702, 0.6402], ["O", 0.5291, 0.4643, 0.7582], ["O", 0.9802, 0.4858, 0.6397], ["O", 0.1687, 0.353, 0.6395], ["O", 0.836, 0.1706, 0.8551], ["O", 0.8323, 0.5531, 0.7456], ["O", 0.9244, 0.4069, 0.6967], ["Ga", 0.8867, 0.066, 0.8808], ["O", 0.9875, 0.4894, 0.9626], ["O", 0.3549, 0.2029, 0.6419], ["O", 0.0149, 0.6571, 0.9145], ["O", 0.1646, 0.3477, 0.9633], ["O", 0.0944, 0.5088, 0.8611], ["O", 0.7081, 0.5477, 0.9162], ["Ga", 0.412, 0.298, 0.8905], ["O", 0.6432, 0.1207, 0.7998], ["Ga", 0.9715, 0.5259, 0.886], ["Ga", 0.2825, 0.7319, 0.7659], ["O", 0.3798, 0.1146, 0.7967], ["O", 0.7466, 0.7548, 0.7608], ["O", 0.0273, 0.1764, 0.6969], ["Ga", 0.1924, 0.0389, 0.7813], ["O", 0.5069, 0.0167, 0.963], ["Ga", 0.9875, 0.3425, 0.8388], ["O", 0.9462, 0.3688, 0.8013], ["O", 0.1396, 0.6746, 0.6851], ["O", 0.5312, 0.6694, 0.7956], ["Ga", 0.4554, 0.2032, 0.6773], ["Ga", 0.3248, 0.3795, 0.662], ["O", 0.8576, 0.8636, 0.6854], ["Ga", 0.4842, 0.2344, 0.829], ["Ga", 0.4014, 0.6484, 0.7055], ["Ga", 0.9998, 0.3282, 0.9389], ["O", 0.3184, 0.6472, 0.9638], ["O", 0.7793, 0.9654, 0.8036], ["Ga", 0.9153, 0.7573, 0.7519], ["O", 0.7863, 0.6986, 0.8215], ["Ga", 0.2569, 0.9701, 0.7209], ["O", 0.5613, 0.8708, 0.8485], ["O", 0.4996, 0.5085, 0.6411], ["Ga", 0.3965, 0.6775, 0.8226], ["Ga", 0.8029, 0.4329, 0.6691], ["O", 0.9178, 0.2639, 0.7509], ["Ga", 0.9098, 0.9084, 0.8143], ["Ga", 0.6598, 0.0545, 0.8354], ["Ga", 0.6403, 0.4088, 0.7344], ["Ga", 0.9012, 0.2345, 0.711], ["Ga", 0.8423, 0.0077, 0.9422], ["O", 0.969, 0.9855, 0.856], ["O", 0.6732, 0.3391, 0.9641], ["O", 0.688, 0.828, 0.9623], ["Zr", 0.0186, 0.8172, 0.6701], ["O", 0.0207, 0.8572, 0.7852], ["O", 0.3251, 0.1863, 0.8558], ["O", 0.626, 0.3679, 0.6942], ["O", 0.2541, 0.5028, 0.7967], ["Zr", 0.6861, 0.6746, 0.6684], ["O", 0.8192, 0.6515, 0.9653], ["Ga", 0.504, 0.1752, 0.9481], ["O", 0.1634, 0.495, 0.9174], ["O", 0.6324, 0.2515, 0.7549], ["O", 0.7496, 0.0699, 0.6959], ["O", 0.3408, 0.2816, 0.694], ["O", 0.8516, 0.1522, 0.6412], ["O", 0.4328, 0.8248, 0.6927], ["O", 0.1769, 0.8281, 0.9647], ["O", 0.2329, 0.9627, 0.6811], ["O", 0.8374, 0.3659, 0.9109], ["O", 0.5845, 0.1692, 0.8529], ["O", 0.3622, 0.8028, 0.8017], ["Ga", 0.1468, 0.1446, 0.844], ["O", 0.6725, 0.8221, 0.6412], ["Ga", 0.0896, 0.4138, 0.7704], ["O", 0.4911, 0.504, 0.9649], ["Ga", 0.6543, 0.5898, 0.7887], ["O", 0.3471, 0.1749, 0.9639], ["O", 0.4652, 0.0884, 0.7082], ["O", 0.1278, 0.2994, 0.8536], ["O", 0.2113, 0.3605, 0.7486], ["O", 0.6695, 0.3346, 0.6406], ["Ga", 0.2281, 0.4563, 0.8796], ["Ga", 0.3161, 0.8419, 0.6624], ["Ga", 0.7845, 0.2628, 0.7769], ["O", 0.3968, 0.6683, 0.7457], ["O", 0.6135, 0.4196, 0.8115], ["O", 0.8584, 0.6141, 0.6863], ["O", 0.4969, 0.6417, 0.9189], ["O", 0.0982, 0.1034, 0.8056], ["O", 0.3882, 0.6099, 0.8611], ["Ga", 0.6525, 0.6444, 0.9413], ["O", 0.8434, 0.6809, 0.6373], ["O", 0.5542, 0.6218, 0.7007], ["Ga", 0.1413, 0.5236, 0.6625], ["O", 0.3616, 0.8208, 0.9062], ["Ga", 0.7205, 0.5353, 0.8437], ["Ga", 0.6535, 0.8562, 0.7743], ["Ga", 0.8811, 0.0348, 0.667], ["O", 0.0499, 0.803, 0.7223], ["O", 0.0059, 0.9894, 0.6409], ["O", 0.7345, 0.9289, 0.9045], ["O", 0.5923, 0.9625, 0.7516]]}, "definitions": "The barrier for holes is the channel's valence edge less the insulator's, and that for electrons is the insulator's conduction edge less the channel's. By our own rule, the glass's valence edge passes over one filled level for every 20 anions, which in oxides usually puts it 0.2 to 0.7 eV under the highest, and with nitrogen can put it further. Its conduction edge passes over up to as many empty levels that are spread over fewer than ten atoms.", "run_times": ["r²SCAN and HSE06 on the channel's crystal (8 atoms): 8 s on 16 vCPUs (Intel Xeon).", "melt, quench and vibrations of the glass with PET-MAD, 6 runs (120 atoms): 2,066 to 2,532 s each on 4 vCPUs (AMD EPYC).", "r²SCAN relaxation of the glass in the DFT code, 6 runs (120 atoms): 149 to 357 s each on 16 vCPUs (AMD EPYC, Intel Xeon).", "levels of the glass in the DFT code, once with HSE06 and twice with dielectric-dependent PBE0, 6 runs (120 atoms): 392 to 522 s each on 16 vCPUs (AMD EPYC).", "melt and quench of the insulator on the channel with PET-MAD, 10 runs (292 atoms): 1,098 to 2,072 s each on 16 vCPUs (AMD EPYC).", "r²SCAN relaxation of the stack in the DFT code, 10 runs (388 atoms): 188 to 617 s each on 16 vCPUs (AMD EPYC, Intel Xeon)."]}